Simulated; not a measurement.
{"formula": "Ca5In2Sn", "space_group": "I4/mcm", "property": "optical response and colour of a metal", "method": {"name": "r²SCAN", "program": "dft", "known_error": "In our tests on 21 metals, its reflectance near 633 nm missed the measured one by 4 percentage points in the median, but by 19 to 28 in copper, TiN and AuAl₂, and in an earlier test by 38 in VN."}, "notes": ["The spectrum is that of independent particles, without local fields or spin–orbit coupling. The free electrons' damping isn't calculated, but taken as 0.1 eV. The transitions between bands are smeared by 0.1 eV, and their lifetimes, which would smooth peaks and dips, are left out.", "A reflectance is a flat surface's at normal incidence, and the colour is that of its mirror reflection in daylight. They and ε are means over polarisations. The film is free-standing and has that mean ε, and the sunlight is AM1.5G. The sphere is far smaller than the wavelength, and a value for a range is a mean over photon energy.", "The lowest plasmon is taken as the first energy at which ε₁ rises through zero with an ε₂ under 2, or under 5 if that zero is sharp. The strongest peak of energy loss can lie far higher. Over 8 eV ε₁ often grazes zero, so the plasmon can be many eV wide, and another zero could have counted. Its energy hasn't been tested against measurement."], "values": {"unscreened_plasma_energy_of_free_electrons_eV": 2.13, "least_unscreened_plasma_energy_over_polarisations_eV": 1.96, "polarisation_of_plasmon_and_onset": "along c", "lowest_plasmon_eV": 10.72, "interband_onset_eV": null, "reflectance_percent": {"450 nm": 55, "550 nm": 57, "633 nm": 52, "650 nm": 53}, "permittivity_at_633_nm": {"ε1": -1.9, "ε2": 16}, "interband_ε2": {"0.5 eV": 38, "0.75 eV": 26, "1 eV": 16, "1.25 eV": 17, "1.5 eV": 20, "2 eV": 16, "3 eV": 4.7, "5 eV": 5.0}, "plasmonic_quality_−ε1/ε2_at_633_nm": 0.12, "colour_CIELAB": {"L*": 79, "a*": -4, "b*": 1, "C*": 4}, "sunlight_absorbed_by_an_opaque_piece_percent": 47, "daylight_through_a_10_nm_film_percent": 31, "width_of_hyperbolic_range_eV": 0.0, "absorption_of_a_small_sphere_in_water_um2_per_um3": {"400 to 700 nm": 30, "700 to 1350 nm": 7.0}, "mean_interband_ε2_from_800_to_2500_nm": 22}, "structure": {"cell": {"a": 8.369, "c": 14.826}, "sites": [["Ca", "4c", 0, 0, 0], ["Ca", "16l", 0.1763, 0.6763, 0.1431], ["In", "8h", 0.3802, 0.8802, 0], ["Sn", "4a", 0, 0, 0.25]], "relaxed_in": "r²SCAN", "starting_structure": "a calculated one from the Alexandria database"}, "ground_state": {"method": "r²SCAN", "program": "dft", "energy_above_hull_meV_per_atom": 55, "magnetic_order": "none"}, "notes_on_the_results": {"notes": ["The free electrons' plasma energy is 2.13 eV (2.0 across c and 2.4 along c). The plasmon is given for light polarised along c, where the crystal conducts best. That polarisation's ε₁ first rises through zero at 1.19 eV, but with an ε₂ of 14 that is too damped to count as a plasmon. The lowest zero that is sharp, or has little loss, is the plasmon at 10.72 eV.", "Up to 8 eV, the mean ε₂ of the transitions between bands has local peaks of 26 at 1.4 eV and 5.9 at 4.2 eV. For light polarised along c, the ε₂ of the transitions between bands is already over 1 at 0.3 eV, the lowest energy that is looked at, so no onset is given. A clear window, in which it stays under 1 just above the plasmon, is looked for only where the plasmon lies under 5 eV.", "At 633 nm, depending on the polarisation, it reflects 53% across c and 51% along c, a contrast of 2 points.", "Between 0.5 and 5 eV, a small sphere of it in water absorbs with its most prominent peak at 3.00 eV, where its cross-section for each volume is 65 μm² per μm³ and ε is −2.1 + 4.2i for the polarisation that absorbs most. By 5 eV that cross-section has risen further, to 89. The sphere's plasmon needs ε₁ near −3.5 and a small ε₂.", "From 3.53 eV to 4.31 eV, ε₁ is negative for one polarisation and positive for another, and that is the widest of several such stretches. But to count as hyperbolic it has to be larger in size than ε₂ in both, and no such range is 0.05 eV wide. Within that stretch it comes nearest at 3.64 eV, where ε is 0.74 + 4.5i across c and −0.84 + 5.2i along c."]}, "run_times": {"this_property": ["r²SCAN single point with independent-particle optics (16 atoms, 147 k-points, 281 bands, k·p interpolation between the k-points): 5.3 min on 4 vCPUs (Intel Xeon)."]}}